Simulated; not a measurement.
{"formula": "CaScSn", "space_group": "P4/nmm", "property": "optical response and colour of a metal", "method": {"name": "r²SCAN", "program": "dft", "known_error": "In our tests on 21 metals, its reflectance near 633 nm missed the measured one by 4 percentage points in the median, but by 19 to 28 in copper, TiN and AuAl₂, and in an earlier test by 38 in VN."}, "notes": ["The spectrum is that of independent particles, without local fields or spin–orbit coupling. The free electrons' damping isn't calculated, but taken as 0.1 eV. The transitions between bands are smeared by 0.1 eV, and their lifetimes, which would smooth peaks and dips, are left out.", "A reflectance is a flat surface's at normal incidence, and the colour is that of its mirror reflection in daylight. They and ε are means over polarisations. The film is free-standing and has that mean ε, and the sunlight is AM1.5G. The sphere is far smaller than the wavelength, and a value for a range is a mean over photon energy. The dip is the lowest clear local minimum from 390 to 750 nm, and its place is only rough.", "These are the figures of the magnetic order that is given, and can change much with that order. The plasma energy and colour can be far off if the moments are false.", "The remaining notes are on the crystal's structure and ground state.", "r²SCAN can give a metal moments that are too large, or that the real one lacks, and can choose the wrong order."], "caution": "Some of these results are doubtful; see the notes after them.", "structure": {"origin_choice": 2, "cell": {"a": 4.634, "c": 8.002}, "sites": [["Ca", "2c", 0.25, 0.25, 0.3487], ["Sc", "2a", 0.75, 0.25, 0], ["Sn", "2c", 0.25, 0.25, 0.7594]], "relaxed_in": "r²SCAN", "starting_structure": "a calculated one from the Alexandria database"}, "values": {"unscreened_plasma_energy_of_free_electrons_eV": null, "polarisation_of_plasmon_and_onset": "none, as they are those of the mean ε", "lowest_plasmon_eV": null, "interband_onset_eV": null, "reflectance_percent": {"450 nm": 44, "550 nm": 43, "633 nm": 46, "650 nm": 48}, "permittivity_at_633_nm": {"ε1": 5.7, "ε2": 17}, "dip_in_reflectance": {"wavelength_nm": 580, "reflectance_percent": 42}, "interband_ε2": {"0.5 eV": 8.0, "0.75 eV": 8.5, "1 eV": 12, "1.25 eV": 7.7, "1.5 eV": 12, "2 eV": 15, "3 eV": 10, "5 eV": 6.4}, "colour_CIELAB": {"L*": 72, "a*": -2, "b*": 0, "C*": 2}, "sunlight_absorbed_by_an_opaque_piece_percent": 57, "daylight_through_a_10_nm_film_percent": 29, "width_of_hyperbolic_range_eV": 0.0, "absorption_of_a_small_sphere_in_water_um2_per_um3": {"400 to 700 nm": 16, "700 to 1350 nm": 3.4}, "mean_interband_ε2_from_800_to_2500_nm": 9.3}, "ground_state": {"method": "r²SCAN", "program": "dft", "energy_above_hull_meV_per_atom": 12, "magnetic_order": "ferromagnetic"}, "notes_on_the_results": {"notes": ["In this method it is a semimetal, whose few free carriers depend on how the Fermi level is smeared. Their plasma energy comes out about 1.1 eV (1.2 across c and 0.8 along c), which is too rough to count as a value, and the plasmon gets none either.", "Up to 8 eV, the mean ε₂ of the transitions between bands has local peaks of 12 at 1.0 eV, 20 at 1.8 eV and 8.4 at 5.5 eV. It is already over 1 at 0.3 eV, the lowest energy that is looked at, so no onset is given.", "At 633 nm, depending on the polarisation, it reflects 45% across c and 48% along c, a contrast of 2 points by the unrounded values.", "The absorption of a small sphere of it in water has no strong, clear peak between 0.5 and 5 eV, but rises to 55 μm² per μm³ by 5 eV. The sphere's plasmon needs ε₁ near −3.5 and a small ε₂.", "From 3.07 eV to 3.65 eV, ε₁ is negative for one polarisation and positive for another, and that is the widest of several such stretches. But to count as hyperbolic it has to be larger in size than ε₂ in both, and no such range is 0.05 eV wide. Within that stretch it comes nearest at 3.56 eV, where ε is 1.7 + 11i across c and −1.2 + 8.0i along c."]}, "run_times": {"this_property": ["r²SCAN single point with independent-particle optics (6 atoms, 512 k-points, 106 bands, k·p interpolation between the k-points, spin-polarised): 2.3 min on 4 vCPUs (AMD EPYC)."]}}